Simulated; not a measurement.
{"material": "amorphous Ta₆₇Hf₂₃Zr₁₀ oxide", "family": "optical oxide films and glasses", "design": {"base": "Ta", "second": "Zr", "second_percent": 10, "third": "Hf", "third_percent": 23, "fourth": null, "fourth_percent": 0}, "nominal_atomic_percent": {"Hf": 6.9, "O": 70.01, "Ta": 20.09, "Zr": 3.0}, "method": "One cell of this glass, which learned potentials quenched from the melt and DFT then relaxed. One cell's values scatter about the glass's. Springs kept the hot anions from pairing. So fast a quench leaves more disorder than a real glass has, and the composition may really crystallise or unmix. VASP then calculated the cells in r²SCAN+rVV10 at one k-point, without spin. A cell counts as relaxed if no force is over 0.15 eV/Å. A learned potential proposes how the ions follow a strain or a field, and directions in which it slides are pinned. That can leave one cell's modulus a fifth too high. The moduli are Voigt's averages, an upper bound. Neighbours are counted within 1.32 times the cation's usual distance to its three nearest anions, and their means are over the cations. The mean bond length averages each kind of bond's median. The formation energy is from the elements' crystals and molecules, whose runs had their own cutoff and k-meshes, with no correction. The electrons' responses are plain r²SCAN's. The spectrum is of independent electrons on a finer mesh, with the empty bands raised by HSE06's shift. Tauc's line is fitted where α is 30,000 to 200,000 per cm, and no gap is given where it ends well below the cells' lowest transitions. The index is at 633 nm, from ε∞ in a finite field, with that spectrum's dispersion.", "check_against_measurements": {"summary": "Against measurements on dense films and bulk glasses of oxides and oxynitrides, this method's mean error, and its root-mean-square error in a change, were: density 1% low and 5% (45 cases); Young's modulus 18% low and 21% (29 cases); index 1% high and 3% (34 cases); dielectric constant κ 3% low and 37% (76 cases); Tauc gap 13% low and 23% (31 cases, and 1 with no value). Over amorphous materials of all sorts, they were 1% high and 2% for 50 bond lengths, and 1% high and 13% for 53 coordination numbers. No formation energy or thermal conductivity was compared.", "properties": {"density": {"bar": "met", "least_change_taken_as_resolved": "12%"}, "Young's modulus": {"bar": "missed, with an error in a change of 21% (23% among films), against a bar of 11% and 64% for predicting no change", "least_change_taken_as_resolved": "26%"}, "refractive index": {"bar": "missed, with an error in a change of 4.1% among films, against a bar of 3.5% and 19% for predicting no change", "least_change_taken_as_resolved": "7%"}, "dielectric constant κ": {"bar": "missed, with an error in a change of 37% (45% among films), against a bar of 15% and 90% for predicting no change", "least_change_taken_as_resolved": "57%"}, "Tauc gap": {"bar": "missed, with an error in a change of 23%, against a bar of 9% and 39% for predicting no change", "least_change_taken_as_resolved": "26%"}, "mean bond length": {"bar": "missed, with an error in a change of 2.7% among films, against a bar of 2% and 22% for predicting no change", "least_change_taken_as_resolved": "4%"}, "mean coordination number": {"bar": "missed, with an error in a change of 13% (15% among films), against a bar of 10% and 69% for predicting no change", "least_change_taken_as_resolved": "17%"}}}, "atoms_in_the_cell": {"Hf": 7, "O": 70, "Ta": 20, "Zr": 3}, "density_g_per_cm3": 7.587, "youngs_modulus_gpa": 85.539, "mean_coordination": 5.933, "mean_bond_length_angstrom": 2.019, "formation_energy_ev_per_atom": -3.219, "static_dielectric_constant": 16.091, "refractive_index": 2.063, "tauc_gap_ev": 4.82, "bulk_modulus_gpa": 73.638, "shear_modulus_gpa": 32.738, "electronic_dielectric_constant": 4.1, "hse06_gap_between_levels_at_gamma_ev": 4.771, "failures": [], "structure_from_the_learned_potential": {"cubic_cell_side_angstrom": 11.128, "positions_angstrom": {"Hf": [[1.289, 9.051, 1.748], [6.153, 2.763, 1.936], [10.878, 6.628, 0.229], [0.652, 9.528, 6.293], [3.043, 5.224, 1.175], [7.921, 0.71, 3.667], [4.476, 8.348, 7.172]], "O": [[0.985, 0.236, 5.482], [2.649, 7.717, 8.032], [5.791, 0.835, 2.779], [0.882, 11.032, 1.626], [2.778, 9.115, 5.8], [10.509, 1.633, 7.705], [2.303, 1.723, 7.625], [7.022, 2.969, 7.328], [10.414, 4.602, 8.002], [2.022, 4.622, 7.778], [3.281, 9.199, 1.139], [4.41, 3.491, 0.954], [1.691, 3.656, 1.469], [2.803, 10.397, 3.359], [0.235, 9.478, 3.68], [8.298, 9.077, 10.604], [1.436, 1.879, 3.102], [7.108, 4.609, 1.471], [8.362, 1.223, 5.947], [1.506, 3.422, 5.339], [5.988, 7.611, 0.545], [8.753, 7.454, 7.359], [1.461, 10.264, 8.034], [2.015, 7.743, 3.201], [0.404, 7.691, 5.573], [6.122, 2.262, 10.92], [2.771, 4.997, 3.362], [3.569, 6.972, 10.652], [9.966, 4.966, 0.6], [10.871, 1.985, 0.485], [5.006, 9.158, 3.303], [5.22, 3.595, 8.952], [7.785, 1.053, 8.777], [10.057, 3.369, 5.699], [2.992, 9.777, 9.804], [7.495, 2.769, 4.102], [8.048, 10.426, 2.144], [6.368, 6.003, 3.874], [5.228, 8.613, 9.047], [4.407, 1.021, 9.501], [9.781, 10.034, 6.297], [11.016, 8.444, 8.128], [9.479, 6.92, 9.694], [2.31, 2.087, 10.454], [1.483, 6.35, 1.07], [4.113, 7.017, 5.09], [3.137, 4.54, 10.252], [0.576, 8.762, 10.94], [8.932, 7.818, 4.614], [7.492, 4.899, 9.035], [1.123, 6.617, 9.616], [7.916, 5.102, 6.492], [7.394, 10.22, 4.793], [4.559, 6.203, 8.016], [4.819, 4.442, 5.867], [7.855, 9.706, 7.765], [5.63, 10.069, 0.688], [9.907, 0.766, 3.67], [6.253, 8.097, 6.267], [10.665, 7.814, 1.921], [5.126, 3.629, 3.385], [4.294, 10.417, 7.269], [8.079, 2.033, 1.768], [9.925, 10.485, 9.066], [7.919, 7.597, 2.05], [4.598, 6.145, 2.128], [10.268, 3.381, 2.762], [10.962, 5.703, 3.799], [8.7, 3.038, 10.351], [3.412, 0.943, 1.322]], "Ta": [[4.492, 8.576, 10.755], [10.666, 7.495, 3.934], [7.363, 9.141, 1.057], [4.532, 5.193, 4.169], [1.435, 8.646, 9.246], [9.524, 3.146, 1.093], [1.568, 1.776, 1.048], [3.396, 8.519, 4.146], [6.534, 6.269, 2.046], [7.209, 2.726, 9.375], [0.544, 0.286, 3.69], [7.926, 8.852, 5.898], [9.163, 8.789, 8.873], [3.139, 0.227, 8.345], [4.165, 2.748, 10.33], [4.38, 10.717, 2.198], [8.989, 5.691, 8.173], [9.165, 0.412, 7.587], [8.256, 3.179, 5.756], [2.779, 5.842, 8.871]], "Zr": [[0.925, 3.982, 3.565], [0.735, 3.116, 7.063], [5.946, 4.825, 7.41]]}}, "structure_relaxed_by_dft": {"cubic_cell_side_angstrom": 11.108, "positions_angstrom": {"Hf": [[1.273, 9.035, 1.749], [6.133, 2.748, 1.929], [10.857, 6.622, 0.23], [0.655, 9.509, 6.282], [3.052, 5.226, 1.161], [7.907, 0.714, 3.675], [4.46, 8.334, 7.161]], "O": [[0.973, 0.252, 5.496], [2.635, 7.711, 8.021], [5.778, 0.828, 2.782], [0.883, 11.014, 1.611], [2.776, 9.1, 5.794], [10.492, 1.643, 7.68], [2.333, 1.748, 7.605], [7.019, 2.977, 7.316], [10.398, 4.582, 7.985], [2.01, 4.632, 7.73], [3.265, 9.186, 1.137], [4.409, 3.512, 0.947], [1.699, 3.644, 1.435], [2.776, 10.368, 3.353], [0.229, 9.464, 3.68], [8.315, 9.067, 10.604], [1.436, 1.875, 3.078], [7.136, 4.572, 1.485], [8.351, 1.236, 5.923], [1.517, 3.404, 5.303], [5.988, 7.603, 0.576], [8.737, 7.452, 7.355], [1.467, 10.263, 8.021], [1.985, 7.723, 3.202], [0.416, 7.664, 5.57], [6.109, 2.261, 10.908], [2.765, 5.0, 3.336], [3.581, 6.937, 10.652], [9.949, 4.959, 0.607], [10.831, 1.98, 0.462], [5.001, 9.132, 3.288], [5.208, 3.597, 8.935], [7.776, 1.052, 8.758], [10.036, 3.373, 5.673], [2.997, 9.771, 9.797], [7.47, 2.772, 4.066], [8.033, 10.395, 2.171], [6.37, 5.955, 3.899], [5.215, 8.591, 9.037], [4.453, 1.02, 9.472], [9.755, 10.008, 6.292], [11.004, 8.436, 8.103], [9.473, 6.907, 9.677], [2.301, 2.028, 10.401], [1.48, 6.341, 1.073], [4.09, 6.991, 5.085], [3.094, 4.506, 10.224], [0.558, 8.75, 10.924], [8.912, 7.798, 4.618], [7.472, 4.903, 9.022], [1.121, 6.621, 9.609], [7.905, 5.108, 6.474], [7.365, 10.212, 4.809], [4.535, 6.197, 8.005], [4.81, 4.425, 5.868], [7.835, 9.702, 7.766], [5.618, 10.051, 0.687], [9.89, 0.759, 3.671], [6.238, 8.061, 6.276], [10.639, 7.806, 1.921], [5.087, 3.598, 3.377], [4.292, 10.405, 7.254], [8.054, 1.996, 1.756], [9.931, 10.486, 9.047], [7.929, 7.563, 2.064], [4.606, 6.137, 2.144], [10.242, 3.353, 2.751], [10.922, 5.678, 3.781], [8.685, 3.046, 10.317], [3.42, 0.959, 1.314]], "Ta": [[4.493, 8.558, 10.751], [10.648, 7.472, 3.932], [7.363, 9.116, 1.071], [4.523, 5.171, 4.165], [1.439, 8.657, 9.24], [9.483, 3.137, 1.082], [1.545, 1.764, 1.025], [3.384, 8.496, 4.134], [6.548, 6.236, 2.065], [7.184, 2.723, 9.353], [0.556, 0.289, 3.693], [7.913, 8.837, 5.901], [9.161, 8.789, 8.864], [3.148, 0.246, 8.333], [4.151, 2.737, 10.311], [4.375, 10.7, 2.193], [8.981, 5.685, 8.164], [9.147, 0.421, 7.566], [8.233, 3.197, 5.727], [2.758, 5.83, 8.855]], "Zr": [[0.926, 3.974, 3.535], [0.741, 3.115, 7.03], [5.936, 4.842, 7.402]]}}, "run_times": ["melt and quench on the learned potential PET-MAD-S 1.6 (with VASP's single points, to correct its pressure), 6 runs (100 atoms): 5,011 to 5,601 s each on 4 vCPUs (AMD EPYC, Intel Xeon).", "r²SCAN+rVV10 relaxation in VASP, 6 runs (100 atoms): 462 to 1,705 s each on 16 vCPUs (AMD EPYC, Intel Xeon).", "r²SCAN response to a field in VASP, 4 runs (100 atoms): 1,477 to 3,371 s each on 16 vCPUs (AMD EPYC, Intel Xeon).", "r²SCAN+rVV10 force constants in VASP, 4 runs (100 atoms): 641 to 1,548 s each on 16 vCPUs (AMD EPYC, Intel Xeon).", "r²SCAN+rVV10 elastic constants in VASP, 6 runs (100 atoms): 552 to 1,549 s each on 16 vCPUs (AMD EPYC, Intel Xeon).", "HSE06 levels in VASP, 4 runs (100 atoms): 129 to 408 s each on 16 vCPUs (AMD EPYC).", "r²SCAN optical spectrum in VASP, 4 runs (100 atoms): 709 to 1,278 s each on 16 vCPUs (AMD EPYC, Intel Xeon)."]}